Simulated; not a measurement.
{"material": "monolayer MoTe₂ on TiS₂", "family": "contacts to monolayer semiconductors", "design": {"channel": "MoTe2", "contact": "TiS2", "face": null}, "system": "monolayer MoTe₂ on TiS₂", "channel": "MoTe₂", "contact": "TiS₂", "contact_structure": "1T", "contact_face": "(0001)", "method": "One unstrained sheet on a slab of the contact, relaxed in r²SCAN+rVV10 by our DFT code, with 0.1 eV of Gaussian smearing, from a structure that the learned potential PET-MAD had chosen and relaxed. The free sheet's HSE06 band edges, with spin–orbit shifts from r²SCAN in VASP, are placed by the electrostatic potential at the sheet's innermost atoms. The values are the cells' weighted mean.", "check_against_measurements": {"summary": "Against published spectra of 18 monolayers on clean conductors (such as those of Bruix et al.), hole barriers were 0.20 eV off (root mean square, and 0.64 at worst), and the change from one channel to another 0.13 eV off, while three monolayer transistors' electron barriers (Xing et al. and Liu et al.) were 0.16 to 0.63 eV under the calculated ones. The change from one contact to another is much less sure: in those spectra it was 0.23 eV off, no better than predicting no change (0.20), and in devices, mostly of thicker flakes that were calculated as one sheet, it was 0.34 eV off against 0.42, a gain that rests on one laboratory's series, with only 5 of 14 large calculated changes measured at half their size or more. One more measured contact gave no result, as its relaxation didn't settle. A later comparison, with one spectrum each of MoSSe, WSSe, PtTe₂, phosphorene, arsenene and PbI₂ (such as that of Sakano et al.), was worse: their hole barriers were 0.38 eV off (0.73 for phosphorene), and a change of channel 0.41 eV, against 0.73 for predicting none. Beyond those, only the dichalcogenides of Mo and W, PtSe₂, InSe and GaSe were compared. The other properties, the metallic compounds and most of the other contacts weren't.", "properties": {"electron barrier": {"bar": "missed, with an error of 0.23 eV in a change of contact in spectra, against 0.20 for predicting no change, though it met the bar in devices and, over all the spectra, for a change of channel", "least_change_taken_as_resolved": "0.45 eV"}, "hole barrier": {"bar": "missed, with an error of 0.23 eV in a change of contact in spectra, against 0.20 for predicting no change, though it met the bar in devices and, over all the spectra, for a change of channel", "least_change_taken_as_resolved": "0.45 eV"}}, "failed": {"a barrier's change between two contacts, against spectra": "an error in a change of 0.23 eV, against a bar of 0.40 and 0.20 for predicting no change, though it beat that against devices"}}, "limits": "This is an ideal, clean and static contact to an undoped sheet, unlike a metal that is evaporated straight onto one. The free sheet's edges are moved rigidly, which leaves out the contact's screening of the gap and the mixing of their states. Barriers read from transistors can be far lower. Only Fe, Co and Ni have spin, and no charge density wave is looked for. The sheet can shift one thin slab's work function by up to about 0.3 eV.", "definitions": "The electron barrier is the sheet's conduction edge less the Fermi level, and the hole barrier the Fermi level less its valence edge. The spacing is between the two facing planes of atoms. The work of separation parts the two without letting either relax.", "free_sheet": {"lattice_A": [3.539, 3.539], "ionisation_energy_eV": 5.079, "electron_affinity_eV": 3.703}, "values": {"electron_barrier_eV": 1.375, "hole_barrier_eV": 0.001, "work_function_of_slab_underside_eV": 5.943, "vacuum_level_change_on_adding_sheet_eV": -0.857, "rigid_work_of_separation_J_per_m2": 0.315, "spacing_between_outer_planes_A": 3.491}, "cells": [{"contact_thickness": "2 layers", "contact_strains": [-0.0031, -0.0031], "area_A2": 130.14, "weight": 1, "values": {"electron_barrier_eV": 1.375, "hole_barrier_eV": 0.001, "work_function_of_slab_underside_eV": 5.943, "vacuum_level_change_on_adding_sheet_eV": -0.857, "rigid_work_of_separation_J_per_m2": 0.315, "spacing_between_outer_planes_A": 3.491}, "largest_force_eV_per_A": 0.028, "structure_from_learned_potential": {"cell_A": [[-0.0, 12.259, 0.0], [-10.616, -6.129, 0.0], [0.0, 0.0, 29.749]], "symbols": ["Mo", "Te", "Te", "Mo", "Te", "Te", "Mo", "Te", "Te", "Mo", "Te", "Te", "Mo", "Te", "Te", "Mo", "Te", "Te", "Mo", "Te", "Te", "Mo", "Te", "Te", "Mo", "Te", "Te", "Mo", "Te", "Te", "Mo", "Te", "Te", "Mo", "Te", "Te", "S", "S", "S", "S", "S", "S", "S", "S", "S", "S", "S", "S", "S", "Ti", "Ti", "Ti", "Ti", "Ti", "Ti", "Ti", "Ti", "Ti", "Ti", "Ti", "Ti", "Ti", "S", "S", "S", "S", "S", "S", "S", "S", "S", "S", "S", "S", "S", "S", "S", "S", "S", "S", "S", "S", "S", "S", "S", "S", "S", "S", "Ti", "Ti", "Ti", "Ti", "Ti", "Ti", "Ti", "Ti", "Ti", "Ti", "Ti", "Ti", "Ti", "S", "S", "S", "S", "S", "S", "S", "S", "S", "S", "S", "S", "S"], "positions_A": [[-18.773, -2.124, 20.954], [-18.775, -0.084, 22.739], [-18.786, -0.083, 19.144], [-15.231, -2.132, 20.954], [-15.238, -0.091, 22.742], [-15.233, -0.1, 19.14], [-17.005, 0.932, 20.94], [-17.004, 2.971, 22.734], [-17.002, 2.973, 19.135], [-18.77, 3.996, 20.943], [-18.766, 6.035, 22.741], [-18.757, 6.048, 19.149], [-13.468, 0.922, 20.95], [-13.472, 2.968, 22.74], [-13.47, 2.959, 19.148], [-15.238, 3.996, 20.944], [-15.235, 6.034, 22.744], [-15.234, 6.044, 19.14], [-16.997, 7.066, 20.953], [-17.003, 9.106, 22.746], [-17.0, 9.117, 19.152], [-9.922, 0.928, 20.955], [-9.928, 2.975, 22.743], [-9.931, 2.978, 19.166], [-11.707, 3.997, 20.954], [-11.699, 6.039, 22.744], [-11.713, 6.039, 19.149], [-13.472, 7.062, 20.955], [-13.464, 9.102, 22.749], [-13.464, 9.1, 19.146], [-9.933, 7.064, 20.947], [-9.921, 9.102, 22.741], [-9.926, 9.105, 19.139], [-11.694, 10.118, 20.954], [-11.694, 12.163, 22.744], [-11.685, 12.155, 19.155], [0.018, -0.008, 15.739], [-0.825, 3.312, 15.761], [-3.258, 0.948, 15.768], [-5.721, -1.407, 15.765], [-8.169, -3.775, 15.765], [-1.636, 6.624, 15.72], [-4.084, 4.247, 15.764], [-6.544, 1.876, 15.738], [-9.008, -0.464, 15.728], [-2.427, 9.917, 15.728], [-4.891, 7.556, 15.76], [-7.343, 5.168, 15.741], [-9.796, 2.825, 15.686], [-1.353, 1.422, 14.335], [-2.184, 4.72, 14.321], [-4.624, 2.355, 14.333], [-7.076, -0.004, 14.319], [-9.528, -2.356, 14.326], [-2.996, 8.025, 14.307], [-5.442, 5.659, 14.332], [-7.887, 3.297, 14.284], [-10.347, 0.945, 14.27], [-3.805, -0.936, 14.333], [-6.258, -3.297, 14.338], [-8.7, 6.604, 14.322], [-0.536, 10.382, 14.278], [-1.912, -0.45, 12.911], [-2.722, 2.828, 12.925], [-5.168, 0.474, 12.922], [-7.623, -1.894, 12.922], [-10.071, -4.242, 12.921], [-3.544, 6.132, 12.914], [-5.967, 3.775, 12.912], [-8.427, 1.404, 12.887], [-0.281, 5.17, 12.903], [-4.366, 9.446, 12.92], [-6.795, 7.08, 12.924], [-9.24, 4.729, 12.891], [-1.1, 8.495, 12.882], [0.0, 0.0, 9.833], [-0.817, 3.3, 9.833], [-3.267, 0.943, 9.833], [-5.716, -1.414, 9.833], [-8.166, -3.772, 9.833], [-1.633, 6.601, 9.833], [-4.083, 4.243, 9.833], [-6.533, 1.886, 9.833], [-8.983, -0.472, 9.833], [-2.45, 9.901, 9.833], [-4.9, 7.544, 9.833], [-7.35, 5.186, 9.833], [-9.8, 2.829, 9.833], [-1.361, 1.414, 8.418], [-2.178, 4.715, 8.418], [-4.628, 2.357, 8.418], [-7.078, 0.0, 8.418], [-9.528, -2.357, 8.418], [-2.994, 8.015, 8.418], [-5.444, 5.658, 8.418], [-7.894, 3.3, 8.418], [-10.344, 0.943, 8.418], [-3.811, -0.943, 8.418], [-6.261, -3.3, 8.418], [-8.711, 6.601, 8.418], [-0.544, 10.373, 8.418], [-1.906, -0.472, 7.0], [-2.722, 2.829, 7.0], [-5.172, 0.472, 7.0], [-7.622, -1.886, 7.0], [-10.072, -4.243, 7.0], [-3.539, 6.129, 7.0], [-5.989, 3.772, 7.0], [-8.439, 1.414, 7.0], [-0.272, 5.186, 7.0], [-4.355, 9.43, 7.0], [-6.805, 7.072, 7.0], [-9.255, 4.715, 7.0], [-1.089, 8.487, 7.0]]}, "structure_after_dft": {"cell_A": [[-0.0, 12.259, 0.0], [-10.616, -6.129, 0.0], [0.0, 0.0, 29.749]], "symbols": ["Mo", "Te", "Te", "Mo", "Te", "Te", "Mo", "Te", "Te", "Mo", "Te", "Te", "Mo", "Te", "Te", "Mo", "Te", "Te", "Mo", "Te", "Te", "Mo", "Te", "Te", "Mo", "Te", "Te", "Mo", "Te", "Te", "Mo", "Te", "Te", "Mo", "Te", "Te", "S", "S", "S", "S", "S", "S", "S", "S", "S", "S", "S", "S", "S", "Ti", "Ti", "Ti", "Ti", "Ti", "Ti", "Ti", "Ti", "Ti", "Ti", "Ti", "Ti", "Ti", "S", "S", "S", "S", "S", "S", "S", "S", "S", "S", "S", "S", "S", "S", "S", "S", "S", "S", "S", "S", "S", "S", "S", "S", "S", "S", "Ti", "Ti", "Ti", "Ti", "Ti", "Ti", "Ti", "Ti", "Ti", "Ti", "Ti", "Ti", "Ti", "S", "S", "S", "S", "S", "S", "S", "S", "S", "S", "S", "S", "S"], "positions_A": [[-18.77, -2.127, 20.963], [-18.774, -0.084, 22.754], [-18.782, -0.087, 19.159], [-15.226, -2.134, 20.961], [-15.237, -0.092, 22.755], [-15.229, -0.098, 19.155], [-17.002, 0.93, 20.952], [-17.005, 2.971, 22.75], [-17.003, 2.972, 19.15], [-18.771, 3.991, 20.954], [-18.766, 6.035, 22.755], [-18.762, 6.043, 19.163], [-13.464, 0.92, 20.961], [-13.474, 2.968, 22.757], [-13.47, 2.961, 19.167], [-15.239, 3.996, 20.956], [-15.238, 6.036, 22.757], [-15.237, 6.042, 19.155], [-16.998, 7.067, 20.96], [-17.001, 9.108, 22.757], [-16.998, 9.116, 19.163], [-9.92, 0.925, 20.965], [-9.926, 2.975, 22.758], [-9.93, 2.975, 19.182], [-11.706, 3.993, 20.966], [-11.702, 6.039, 22.759], [-11.712, 6.033, 19.165], [-13.473, 7.061, 20.962], [-13.464, 9.101, 22.76], [-13.463, 9.098, 19.154], [-9.934, 7.058, 20.959], [-9.922, 9.1, 22.755], [-9.927, 9.097, 19.155], [-11.693, 10.112, 20.962], [-11.692, 12.16, 22.757], [-11.685, 12.154, 19.171], [0.016, -0.007, 15.668], [-0.819, 3.312, 15.692], [-3.261, 0.943, 15.706], [-5.722, -1.415, 15.681], [-8.165, -3.773, 15.677], [-1.635, 6.62, 15.652], [-4.088, 4.25, 15.698], [-6.548, 1.877, 15.672], [-8.998, -0.466, 15.654], [-2.434, 9.909, 15.657], [-4.898, 7.555, 15.674], [-7.349, 5.174, 15.663], [-9.798, 2.827, 15.625], [-1.359, 1.417, 14.283], [-2.177, 4.718, 14.266], [-4.627, 2.361, 14.29], [-7.079, 0.002, 14.253], [-9.529, -2.359, 14.261], [-2.994, 8.022, 14.244], [-5.441, 5.662, 14.266], [-7.892, 3.301, 14.229], [-10.346, 0.946, 14.223], [-3.813, -0.936, 14.273], [-6.261, -3.298, 14.247], [-8.708, 6.602, 14.25], [-0.543, 10.376, 14.228], [-1.911, -0.451, 12.855], [-2.725, 2.827, 12.874], [-5.164, 0.478, 12.865], [-7.624, -1.888, 12.85], [-10.078, -4.24, 12.859], [-3.543, 6.126, 12.854], [-5.97, 3.769, 12.855], [-8.43, 1.407, 12.825], [-0.283, 5.174, 12.842], [-4.358, 9.443, 12.851], [-6.8, 7.073, 12.851], [-9.247, 4.725, 12.828], [-1.097, 8.493, 12.82], [0.0, 0.0, 9.88], [-0.817, 3.3, 9.88], [-3.267, 0.943, 9.88], [-5.716, -1.414, 9.88], [-8.166, -3.772, 9.88], [-1.633, 6.601, 9.88], [-4.083, 4.243, 9.88], [-6.533, 1.886, 9.88], [-8.983, -0.472, 9.88], [-2.45, 9.901, 9.88], [-4.9, 7.544, 9.88], [-7.35, 5.186, 9.88], [-9.8, 2.829, 9.88], [-1.361, 1.414, 8.47], [-2.178, 4.715, 8.47], [-4.628, 2.357, 8.47], [-7.078, 0.0, 8.47], [-9.528, -2.357, 8.47], [-2.994, 8.015, 8.47], [-5.444, 5.658, 8.47], [-7.894, 3.3, 8.47], [-10.344, 0.943, 8.47], [-3.811, -0.943, 8.47], [-6.261, -3.3, 8.47], [-8.711, 6.601, 8.47], [-0.544, 10.373, 8.47], [-1.906, -0.472, 7.059], [-2.722, 2.829, 7.059], [-5.172, 0.472, 7.059], [-7.622, -1.886, 7.059], [-10.072, -4.243, 7.059], [-3.539, 6.129, 7.059], [-5.989, 3.772, 7.059], [-8.439, 1.414, 7.059], [-0.272, 5.186, 7.059], [-4.355, 9.43, 7.059], [-6.805, 7.072, 7.059], [-9.255, 4.715, 7.059], [-1.089, 8.487, 7.059]]}}], "notes_on_the_results": {"notes": ["in the slab's own method the sheet's valence edge lies at +0.00 eV from the Fermi level, so with 0.1 eV of smearing holes enter that band and hold the Fermi level there; the hole barrier uses HSE06's edge with its spin–orbit shift, which lies at +0.00 eV from that one"]}, "run_times": ["starting structure from the learned potential PET-MAD (114 atoms): 36 s on 16 vCPUs (AMD EPYC).", "r²SCAN+rVV10 relaxation in our DFT code (114 atoms): 298 s on 60 vCPUs (AMD EPYC).", "r²SCAN+rVV10 single point in our DFT code (114 atoms): 389 s on 60 vCPUs (AMD EPYC).", "r²SCAN+rVV10 single points on the whole and its two parts in our DFT code (114 atoms): 136 s on 60 vCPUs (AMD EPYC)."]}